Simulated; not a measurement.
{"fragment": "CH3N(CH3)CHCH2", "formula": "C4H9N", "face": "NiSi(010)", "about": "Part of a network of reactions for the thermal atomic layer deposition of NiSi on itself. The slab was cut from the crystal at rev-vdW-DF2's lattice (a = 5.156, b = 3.364, c = 5.600 Å), and is 6.7 Å thick, with its lowest 40% of atoms held and Ni and Si outermost. In rev-vdW-DF2 its surface energy is 16% above that of the lowest face that was tried, (111), at chemical potentials midway between those of the film's equilibria with its two neighbouring solids. In rev-vdW-DF2's tests of this slab with Cl, CO and an adatom, a finer k-mesh than the energies' moved an energy of adsorption by up to 0.01 eV (0.9%), a wider cell (where the site was the same) by 0.05 eV (3.9%), and more held layers by 0.03 eV (2.3%), where the percentages are of those energies' mean size. Large adsorbates in the wide cell also shift the top atoms sideways, by up to 0.5 Å, which those tests don't cover. ", "method": "Plane-wave PAW DFT. rev-vdW-DF2 made the structures and vibrations, from starts that learned potentials proposed, and r²SCAN+rVV10, optB88-vdW and RPBE are single points on those structures. optB88-vdW is close kin to rev-vdW-DF2, so their agreement shows little, and RPBE has no dispersion, so it binds large fragments too weakly. A star marks what is adsorbed. Each fragment is alone in its cell on a clean face, where a film that grows is crowded and rough. Energies are electronic, with no zero-point energy unless they say so. The slab is Ni40Si40, with its lowest 32 atoms held, in a cell of 1.16 nm² by 25 Å, with a dipole correction. Its k-mesh is 2×2 shifted for structures and 3×3 shifted for energies, which are extrapolated from a Gaussian smearing of 0.2 eV. Each energy had a search for lower electronic states. rev-vdW-DF2's also tested for a magnet, and the other methods have spin only where it found one. Free molecules and solids were relaxed in rev-vdW-DF2 too, in cells and meshes of their own, and each method has one cutoff for them and the slab. Atoms count as bonded within 1.22 times the sum of their covalent radii plus 0.1 Å, and hollows of different stacking aren't told apart. Wavenumbers are with the slab held still, so by the reduced mass the stretch of a bond to one of its atoms is too low, by up to about half where that atom is much the lighter.", "search": "The learned potential PET-MAD relaxed 112 starts, which were made by docking it at random sites. It then tried 96 changes to the lowest. Another learned potential relaxed 144 more starts. DFT relaxed 5 of the proposed structures.", "known_errors": ["Against 9 binding energies of H, O and small molecules on Ru, Rh and Ir, derived from measurements, the mean absolute error was 0.33 eV (29% of the mean size) in rev-vdW-DF2, 0.49 (43%) in r²SCAN+rVV10, 0.33 (29%) in optB88-vdW and 0.29 (25%) in RPBE. In rev-vdW-DF2, all of them were too strong. RPBE's error is mostly that of NH₃ and two alkanes, which it binds too weakly or not at all. In rev-vdW-DF2, 7 differences between them of over 0.2 eV (0.61 on average) were 25% off, and 100% had the right sign. So rev-vdW-DF2 missed our pass mark (0.2 eV and 25%, with differences under 50% off and 85% right in sign). Trends between faces are barely tested. No measured case had a halogen, a precursor or a large ligand, or was on Mo or a compound.", "A random 75 early fragments were searched again, about three times as hard and from another seed. In rev-vdW-DF2 that found a state over 0.1 eV lower (3% of a mean formation energy) in 6 of them, by at most 0.8 eV. The larger ones among them had had about 50 to 65 starts on PET-MAD, where later ones have 112."], "first_starts_that_became_something_else_on_PET-MAD": {"CH3N(CH3)CCH2* + H*": 1}, "adsorption_energy_eV": {"reaction": "CH3N(CH3)CHCH2(g) → CH3N(CH3)CHCH2*", "rev-vdW-DF2": -2.05, "r²SCAN+rVV10": -2.47, "optB88-vdW": -2.03, "RPBE": -0.72, "range": "1.75 eV, 96% of their mean size (0.44 eV without RPBE)", "signs": "agree"}, "formation_energy_eV": {"reaction": "4 CH4(g) + NH3(g) → CH3N(CH3)CHCH2* + 5 H2(g)", "rev-vdW-DF2": 2.37, "r²SCAN+rVV10": 2.51, "optB88-vdW": 2.34, "RPBE": 4.33, "range": "1.99 eV, 69% of their mean size (0.17 eV without RPBE)", "signs": "agree"}, "desorption": {"about": "Whole, by detailed balance with an ideal gas, assuming that every collision sticks with no barrier, on 15 sites a nm². It may react sooner. The adsorbate's atoms vibrate harmonically on a rigid slab, with imaginary modes and those under 50 cm⁻¹ raised to that, which understates the entropy of what is loosely bound.", "°C": [200, 300, 400], "rev-vdW-DF2_zero_point_change_on_adsorbing_eV": 0.06, "free_energy_of_adsorption_at_10_Pa_eV": {"rev-vdW-DF2": [-0.52, -0.21, 0.09], "r²SCAN+rVV10": [-0.95, -0.64, -0.33], "optB88-vdW": [-0.51, -0.2, 0.11]}, "log10_rate_constant_per_s": {"rev-vdW-DF2": [-1.6, 2.1, 4.6], "r²SCAN+rVV10": [-6.1, -1.7, 1.4], "optB88-vdW": [-1.5, 2.2, 4.7], "range": [4.6, 3.9, 3.3]}, "unbound_at_this_structure_or_too_weakly_bound_for_a_rate_in": ["RPBE"]}, "in_rev-vdW-DF2": {"bonded": "C to 1 Si (×2); N to 1 Ni", "bonds_to_the_slab_Å": {"C1–Si(s)": [1.94], "C4–Si(s)": [1.97], "N6–Ni(s)": [2.09]}, "own_bonds_Å": {"C1–C4": 1.52, "C4–N6": 1.52, "N6–C7": 1.48, "N6–C11": 1.48}, "bader_charge_e": -1.12, "bader_charges_e": {"C1": -0.62, "C4": -0.3, "N6": -0.93, "C7": 0.3, "C11": 0.29}, "work_function_eV": {"clean": 5.01, "with_it": 4.1}, "d_band_centre_of_the_bonded_atoms_when_clean_eV": -1.77, "largest_move_of_a_slab_atom_Å": 0.28, "wavenumbers_cm-1": "88 125 176 203 235 296 310 359 405 451 496 502 606 664 777 917 992 1002 1037 1079 1107 1137 1167 1177 1206 1292 1371 1381 1408 1422 1425 1439 1447 2879 2887 2891 2927 2945 2967 3001 3023 3036", "poses_and_their_eV_above_it_on_the_structures_mesh": [["C to 1 Si (×2); N to 1 Ni", 0.0], ["C to 1 Si (×2); N to 1 Ni", 0.11], ["C to 1 Si (×2)", 0.19], ["C to 1 Si; C to 1 Ni and 1 Si; N to 1 Si", 0.26]], "structure_Å": "C1 0.00 0.00 1.76; H2 -0.03 0.73 2.58; H3 -0.87 -0.65 1.92; C4 1.23 -0.90 1.81; H5 1.10 -1.65 2.61; N6 2.54 -0.16 2.04; C7 2.42 1.07 2.85; H8 3.43 1.49 2.97; H9 1.80 1.81 2.34; H10 2.00 0.85 3.85; C11 3.48 -1.07 2.74; H12 4.47 -0.61 2.78; H13 3.11 -1.28 3.76; H14 3.55 -2.02 2.18; Si(s) -0.49 0.86 0.09; Si(s) 1.65 -1.59 0.02; Ni(s) 3.25 0.11 0.09"}, "run_times": ["a search for a fragment's poses with the learned potential PET-MAD (94 atoms): 642 s on 16 vCPUs (Intel Xeon).", "relaxations with a learned potential, and not DFT (94 atoms): 30 s on one shared H100.", "rev-vdW-DF2 relaxation of a slab, 6 runs (80 to 94 atoms): 40 to 291 s each on 16 vCPUs (AMD EPYC, Intel Xeon).", "rev-vdW-DF2 single point on a slab, with a search for lower electronic states, 3 runs (80 to 94 atoms): 38 to 1,005 s each on 16 vCPUs (Intel Xeon).", "r²SCAN+rVV10 single point on a slab, with a search for lower electronic states, 2 runs (80 to 94 atoms): 254 to 477 s each on 16 vCPUs (Intel Xeon).", "optB88-vdW single point on a slab, with a search for lower electronic states, 2 runs (80 to 94 atoms): 35 to 90 s each on 16 vCPUs (AMD EPYC, Intel Xeon).", "RPBE single point on a slab, with a search for lower electronic states, 2 runs (80 to 94 atoms): 28 to 42 s each on 16 vCPUs (AMD EPYC).", "rev-vdW-DF2 force constants of an adsorbate by finite differences in the DFT code, 3 runs (94 atoms): 397 to 542 s each on 16 vCPUs (AMD EPYC)."]}